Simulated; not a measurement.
{"formula": "Na2SrCeS4", "space_group": "P2/m", "property": "refractive index and optical absorption", "method": {"name": "r²SCAN by independent particles, moved to HSE06's gap, without excitons, local fields, phonons or spin–orbit coupling", "program": "dft", "known_error": "In our tests on 54 crystals with direct gaps over 1.2 eV, it missed the refractive index measured below the gap by 3% on average, while Abbe numbers were about a quarter too high, and absorption near the edge was often only half the measured."}, "notes": ["r²SCAN misplaces the f levels of Ce, so the transitions from or to them are unreliable.", "The onsets share the error of HSE06's gap. In our three tests on gaps that end in an empty f level, HSE06 without spin–orbit coupling lay 0 to 1.1 eV above the measured optical gap.", "Coordinates of k are in the reciprocal axes of the conventional cell.", "The remaining notes are on the crystal's structure and ground state.", "r²SCAN leaves the 4f electron of trivalent Ce at the Fermi level, which can make an insulator a metal. A partly filled 4f shell has several states in r²SCAN, and a calculation can end in one that is up to 0.1 eV per atom above the lowest.", "The gap in r²SCAN is typically 20 to 30% too narrow, by our tests."], "caution": "Some of these results are doubtful; see the notes after them.", "values": {"refractive_index_at_long_wavelengths": 2.24, "electronic_permittivity": 5.02, "refractive_index_at_589_nm": 2.47, "refractive_index_at_589_nm_by_polarisation": {"at 44° from a": 2.29, "along b": 2.52, "at 24° from c": 2.59}, "birefringence_at_long_wavelengths": 0.204, "birefringence_at_589_nm": 0.305, "abbe_number": null, "onset_of_direct_absorption_at_1_per_μm_eV": 2.39, "onset_above_band_gap_eV": 0.33, "onset_of_direct_absorption_at_10_per_μm_eV": 2.83, "direct_absorption_at_589_nm_per_μm": 0, "efficiency_of_an_ideal_solar_cell_0.5_μm_thick_by_direct_absorption_percent": 12.5}, "structure": {"cell": {"a": 6.996, "b": 4.156, "c": 7.207, "beta": 109.78}, "sites": [["Na", "1a", 0, 0, 0], ["Na", "1f", 0, 0.5, 0.5], ["Sr", "1e", 0.5, 0.5, 0], ["Ce", "1g", 0.5, 0, 0.5], ["S", "2m", 0.266, 0, 0.7295], ["S", "2n", 0.2679, 0.5, 0.2734]], "relaxed_in": "r²SCAN", "starting_structure": "a calculated one from the Alexandria database"}, "ground_state": {"method": "r²SCAN", "program": "dft", "energy_above_hull_meV_per_atom": 31, "magnetic_order": "none"}, "notes_on_the_results": {"notes": ["Every transition is moved up by 1.11 eV, which makes the least direct gap 2.28 eV, as in HSE06. The band gap in HSE06 is 2.06 eV, and without phonons nothing is absorbed between the two.", "The transition across r²SCAN's least direct gap, at a point near k = (0.36, 0, −0.42), is forbidden or nearly so: its Kane energy 2|p|²/m is under 0.01 eV. The first transition at that point whose mean Kane energy is 1 eV or more lies 2.86 eV higher.", "Some polarisation reaches 1 per μm at 2.37 eV, and at 2.52 eV all of them do, a spread of 0.15 eV. The first polarisation lies along b and the last at 40° from a, 90° apart.", "Up to 9 eV, the mean ε₂, smoothed by 0.1 eV, has peaks of 4.3 at 3.1 eV, 3.9 at 4.3 eV, 3.7 at 5.8 eV and 5.9 at 8.5 eV.", "The mean index rises by 0.3106 from 656 to 486 nm, for an Abbe number of 4.7, which doesn't count, since the crystal absorbs at or near those wavelengths.", "Sunlight (AM1.5G) offers 13.3 mA/cm² above the band gap of 2.06 eV, of which a film 500 nm thick on a mirror, with no reflection at its front, absorbs 7.8 by direct transitions. With only the radiative loss of a perfect absorber with that gap, a film's efficiency would be 12.5%.", "Spin–orbit coupling, which is left out, narrows the least direct gap by 0.11 eV, and may move the onsets by as much.", "The remaining notes are on the crystal's structure and ground state.", "Its Ce comes out tetravalent, with no moment, which is doubtful in a compound without N, O, F or Cl: in our tests Ce was trivalent in all 30 such compounds that had a gap and a measured structure, though most of their formulas ask for that. So the real crystal, if it exists, may have moments on Ce, and then a narrower gap or none, whatever the method's usual error."]}, "run_times": {"this_property": ["HSE06 single point with band energies (8 atoms, 80 k-points, bands at 8 k-points): 67 s on 16 vCPUs (AMD EPYC).", "r²SCAN single point with independent-particle optics (8 atoms, 96 k-points, 48-point k-mesh for the optics, 86 bands, k·p interpolation between the k-points): 47 s on 4 vCPUs (Intel Xeon).", "r²SCAN single point with independent-particle optics (8 atoms, 96 k-points, 1 k-point for the optics, 30 empty bands): 21 s on 4 vCPUs (Intel Xeon).", "Together these used 22 vCPU-minutes."]}}